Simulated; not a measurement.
{"formula": "MnHfO4", "space_group": "P2/c", "property": "band gap and magnetic moments under pressure", "method": {"name": "r²SCAN+U (U = 1.7 eV on Mn), from cells of slightly less and more volume with the shape and atoms relaxed, at 0 K", "program": "dft", "known_error": "In our tests of r²SCAN on nine mostly stiff crystals without moments, the gap's dE/d ln V was on average 1.0 eV from the measured one and its dE/dP 7 meV per GPa, though a soft crystal's error per GPa can be many times that, and those tests say nothing of a magnet's slopes."}, "notes": ["The slopes leave out spin–orbit coupling, which can change them.", "The remaining notes are on the crystal's structure and ground state.", "In our tests on oxides, the gap in r²SCAN with a U missed measured ones by 0.5 eV on average, and was about as often too wide as too narrow.", "r²SCAN+U can choose the wrong magnetic order, or give one to a crystal that really has none."], "caution": "Some of these results are doubtful; see the notes after them.", "structure": {"cell": {"a": 4.744, "b": 5.22, "c": 5.016, "beta": 97.87}, "sites": [["Mn", "2e", 0, 0.1629, 0.25], ["Hf", "2f", 0.5, 0.7132, 0.25], ["O", "4g", 0.23, 0.0826, 0.9757], ["O", "4g", 0.259, 0.4033, 0.4015]], "relaxed_in": "r²SCAN+U (U = 1.7 eV on Mn)", "starting_structure": "a calculated one from the Alexandria database"}, "values": {"gap_slope_with_pressure_meV_per_GPa": -10.5, "gap_slope_with_log_volume_eV": 1.45, "least_direct_gap_slope_with_log_volume_eV": null, "log_moment_slope_with_log_volume": 0.26, "hydrostatic_bulk_modulus_GPa": 138}, "ground_state": {"method": "r²SCAN+U", "program": "dft", "energy_above_hull_meV_per_atom": 50, "band_gap_eV": 1.97, "band_gap_with_spin_orbit_eV": 1.97, "magnetic_order": "antiferromagnetic"}, "notes_on_the_results": {"notes": ["With 2% less and more volume (steps of 0.02 in ln V), and the shape and atoms relaxed, in the same magnetic order, the pressure changes by +3.48 and −2.06 GPa, which is a bulk modulus of 138 GPa. Each 1% of volume changes a by −0.01%, b by 0.76% and c by 0.14%, and the angles too.", "The r²SCAN+U gap changes by −26 meV when squeezed and by +32 meV when stretched, so dE/d ln V is 1.45 eV and dE/dP is −10.5 meV per GPa.", "The least direct gap changes by +11 meV when squeezed and by 0 meV when stretched. Those make no single slope. The squeezed side alone gives a dE/d ln V of −0.57 eV and the stretched side 0.01, and neither counts as a result.", "The integral of the spin density's size, which is 0.55 μB per atom, changes by −0.55% when squeezed and by +0.50% when stretched, so d ln m/d ln V is 0.26."]}, "run_times": {"this_property": ["r²SCAN+U relaxation in a fixed cell, 9 runs (24 atoms, 168 k-points, spin-polarised): from 43 s (2 steps) to 97 s (6 steps) on 16 vCPUs (AMD EPYC), summing to 11 min.", "r²SCAN+U single point with band energies, 3 runs (24 atoms, 168 k-points, spin-polarised): from 37 s (bands at 62 k-points) to 43 s (bands at 54 k-points) on 16 vCPUs (AMD EPYC), summing to 2.0 min.", "Together these used 3.6 vCPU-hours."]}}